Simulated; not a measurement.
{"formula": "Sc2Cu", "space_group": "Cmcm", "property": "relaxed structure and formation energy", "method": {"name": "r²SCAN", "program": "dft", "known_error": "On alloys and other crystals with few anions or none in our tests, it missed measured formation enthalpies by 0.05 eV per atom and volumes by 1.5% on average. Its competing phases and elements may have used any of our builds. Put on one zero, their energies agreed within 0.13 meV per atom in nine of ten, but about one magnetic run in fifty ended in another state."}, "notes": ["A learned potential took the relaxation's first steps, and DFT finished it. No distortion of lower symmetry was looked for, except any that an order of spins or orbitals brings, so the crystal may be unstable against one.", "The hull is built from a list of measured and predicted phases of these elements, in the same method. Most of those were relaxed by a learned potential and then loosely by DFT, which in a few left the potential's cell as it was.", "In our tests the cohesive energies of 22 transition metals missed by 0.4 eV per atom on average, and a compound carries its elements' errors in proportion.", "The states at the Fermi level are averaged over about 0.1 eV.", "A label such as Sc1 counts that element's sites, in the structure's order.", "The formation energy is relative to hcp Sc (ferromagnetic in r²SCAN, unlike the real metal; the moments lower that metal by about 40 meV per Sc atom) and fcc Cu."], "values": {"formation_energy_eV_per_atom": -0.138, "energy_above_hull_meV_per_atom": 68, "cohesive_energy_eV_per_atom": 4.12, "band_gap_eV": 0.0, "states_at_fermi_level_per_eV_per_atom": 0.97, "unenhanced_sommerfeld_coefficient_mJ_per_K2_per_mol_of_atoms": 2.29, "density_g_per_cm3": 4.37, "volume_Å3_per_atom": 19.42, "magnetic_order": "none", "dimensions_of_bonding": 3, "is_polar": false, "nearest_neighbours_Å": {"Sc–Cu": 2.73}, "neighbours": {"Sc1": "6 Cu (2 at 2.79 and 4 at 2.89 Å) and 8 Sc at 3.16 to 3.45 Å", "Sc2": "2 Cu at 2.73 Å (74° apart) and 10 Sc at 3.04 to 3.45 Å", "Cu": "8 Sc (2 at 2.73, 2 at 2.79 and 4 at 2.89 Å) and 4 Cu (2 at 3.21 and 2 at 3.29 Å)"}, "lowest_mixture_of_other_formulas": [{"formula": "ScCu", "space_group": "Pm-3m", "share_of_atoms": 0.667, "formation_energy_eV_per_atom": -0.27, "structure_is_from": "the Materials Project"}, {"formula": "Sc", "share_of_atoms": 0.333}], "energy_above_that_mixture_meV_per_atom": 42}, "structure": {"cell": {"a": 3.288, "b": 14.916, "c": 4.752}, "sites": [["Sc", "4c", 0, 0.0785, 0.25], ["Sc", "4c", 0, 0.7816, 0.25], ["Cu", "4c", 0, 0.4277, 0.25]], "relaxed_in": "r²SCAN", "before_relaxation": {"source": "a calculated one from the Alexandria database", "space_group": "Cmcm", "cell": {"a": 3.291, "b": 14.976, "c": 4.782}, "sites": [["Sc", "4c", 0, 0.0795, 0.25], ["Sc", "4c", 0, 0.78, 0.25], ["Cu", "4c", 0, 0.4272, 0.25]]}}, "notes_on_the_results": {"notes": ["The crystal lies 68 meV per atom above another structure of this formula, one built by analogy with a form of Sc₂Au, in space group Pnma. That structure has a formation energy of −0.205 eV per atom and 19.5 Å³ per atom, and is listed with 12 atoms in its primitive cell. On its own mesh of k-points, that structure's gap is zero in r²SCAN.", "No lower state came from starting with parallel or opposed spins."]}, "run_times": {"relaxation_and_ground_state": ["The learned potential PET-MAD, first guess at the structure, which DFT may not use (6 atoms): 9 s on 4 vCPUs (AMD EPYC).", "r²SCAN single point, 12 runs: from 9 s (6 atoms, 288 k-points, light settings) to 46 s (12 atoms, 144 k-points, spin-polarised, light settings) on 4 vCPUs (Intel Xeon), summing to 4.3 min.", "r²SCAN single point, 4 runs (12 atoms, 144 k-points, spin-polarised, light settings): 14 to 25 s each on 16 vCPUs (Intel Xeon), summing to 69 s.", "r²SCAN relaxation (6 atoms, 360 k-points, 5 steps): 23 s on 4 vCPUs (Intel Xeon).", "r²SCAN single point with band energies (6 atoms, 360 k-points, bands at 319 k-points): 8 s on 16 vCPUs (Intel Xeon).", "Together these used 40 vCPU-minutes."]}}